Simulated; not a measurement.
{"formula": "MoPt5", "space_group": "Cmmm", "property": "magnetic moments under pressure", "method": {"name": "r²SCAN, from cells of slightly less and more volume with the shape and atoms relaxed, at 0 K", "program": "dft", "known_error": "In our tests of r²SCAN on three strongly magnetic metals, the net moment's fall with pressure was within 12% of the measured one in two of them, but three times too small in YFe₂, and in 29 crystals whose d ln m/d ln V was 1 or more, another meta-GGA found no magnetic order in half, and typically differed by a factor of two in the rest."}, "notes": ["The values leave out spin–orbit coupling.", "The remaining notes are on the crystal's structure and ground state.", "r²SCAN can give a metal moments that are too large, or that the real one lacks, and can choose the wrong order."], "caution": "The crystal's structure or ground state is in some doubt; see the notes after the results.", "structure": {"cell": {"a": 3.907, "b": 11.852, "c": 3.958}, "sites": [["Mo", "2a", 0, 0, 0], ["Pt", "2c", 0.5, 0, 0.5], ["Pt", "4i", 0, 0.3409, 0], ["Pt", "4j", 0, 0.164, 0.5]], "relaxed_in": "r²SCAN", "starting_structure": "a calculated one from the Alexandria database"}, "values": {"log_moment_slope_with_log_volume": 6.21, "hydrostatic_bulk_modulus_GPa": 271}, "ground_state": {"method": "r²SCAN", "program": "dft", "energy_above_hull_meV_per_atom": 40, "magnetic_order": "ferromagnetic", "kind_of_order_is_decided_in_this_method": false}, "notes_on_the_results": {"notes": ["With 2% less and more volume (steps of 0.02 in ln V), and the shape and atoms relaxed, in the same magnetic order, the pressure changes by +5.70 and −5.12 GPa, which is a bulk modulus of 271 GPa. Each 1% of volume changes a by 0.33%, b by 0.32% and c by 0.35%.", "The integral of the spin density's size, which is 0.14 μB per atom, changes by −14.03% when squeezed and by +10.81% when stretched, so d ln m/d ln V is 6.21. The net moment changes by −0.099 and +0.075 μB per formula unit.", "The remaining notes are on the crystal's structure and ground state.", "The magnetic order is undecided, since the lowest states are too close to rank with confidence.", "The moments vanish in a run with spin–orbit coupling, so the magnetic order that is given may exist only without it."]}, "run_times": {"this_property": ["r²SCAN relaxation in a fixed cell, 6 runs (6 atoms, 972 k-points, spin-polarised): from 19 s (1 step) to 27 s (3 steps) on 16 vCPUs, summing to 2.4 min."]}}